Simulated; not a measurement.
{"formula": "Sc2Hf2Zr", "space_group": "Cmcm", "property": "magnetic ground state among collinear orders", "method": {"name": "r²SCAN", "program": "dft", "known_error": "On metals with no moment on V to Ni or in an f shell in our tests, it told rightly whether a magnet has a net moment or is an antiferromagnet in 4 of 7, gave moments to 7 of 18 that have no magnetic order, and made weak magnets' moments several times too large. Its competing phases and elements may have used any of our builds. Put on one zero, their energies agreed within 0.13 meV per atom in nine of ten, but about one magnetic run in fifty ended in another state."}, "notes": ["The moments are spins alone, and a site's is that within a sphere whose radius is about 0.4 of its atom's shortest bond.", "A label such as Sc1 counts that element's sites, in the structure's order.", "The values with spin–orbit coupling rest on a further run, with no atom moved and the spins started along c. All the others leave it out."], "caution": "Some of these results are doubtful; see the notes after them.", "values": {"magnetic_order": "antiferromagnetic", "kind_of_order_is_decided_in_this_method": false, "net_moment_μB_per_formula_unit": 0.0, "site_moments_μB": {"Sc1": [0.06, -0.06], "Sc2": [0.39, -0.39]}, "with_spin_orbit": {"sizes_of_spin_moments_μB": {"Sc": {"from": 0.05, "to": 0.37}}}, "without_it_on_the_same_k_points": {"sizes_of_spin_moments_μB": {"Sc": {"from": 0.06, "to": 0.39}}}, "list_of_orders": [{"order": "parallel spins", "energy_meV_per_magnetic_atom": -5.6}, {"order": "spins opposed in half of the Sc1–Sc2 pairs at 3.18 Å, half of the Sc1–Sc1 pairs at 4.50 Å, half of the Sc2–Sc2 pairs at 4.50 Å and none of the Sc1–Sc2 pairs at 9.07 Å", "energy_meV_per_magnetic_atom": -5.1}, {"order": "spins opposed in half of the Sc1–Sc2 pairs at 3.18 Å, half of the Sc1–Sc1 pairs at 4.50 Å, half of the Sc2–Sc2 pairs at 4.50 Å and all of the Sc1–Sc2 pairs at 9.07 Å", "energy_meV_per_magnetic_atom": -5.0}, {"order": "the ground state's order (spins opposed in half of the Sc2–Sc2 pairs at 4.50 Å)", "energy_meV_per_magnetic_atom": -4.5}, {"order": "no moments", "energy_meV_per_magnetic_atom": 0}]}, "structure": {"cell": {"a": 4.484, "b": 23.298, "c": 4.505}, "sites": [["Sc", "4c", 0, 0.0539, 0.25], ["Sc", "4c", 0, 0.446, 0.25], ["Hf", "4c", 0, 0.25, 0.25], ["Hf", "4c", 0, 0.6551, 0.25], ["Zr", "4c", 0, 0.8457, 0.25]], "relaxed_in": "r²SCAN", "starting_structure": "a calculated one from the Alexandria database"}, "ground_state": {"method": "r²SCAN", "program": "dft", "energy_above_hull_meV_per_atom": 85}, "notes_on_the_results": {"notes": ["By their coarse meshes of k-points, the list's energies can be several meV off.", "The magnetic order is undecided, since the lowest states are too close to rank with confidence. One of them has a net moment of 0.7 μB per formula unit, and the values are for another. Spins are parallel out to 3.38 Å, and opposed in all of the Sc2–Sc2 pairs at 4.48 Å and in none at 4.51 Å. The spins form alternating (110) layers, 4.4 Å apart. Only some starts reach its moments, and DFT often gives such a metal moments that the real one lacks, so this one's may not be real.", "This is the lowest state found from 22 collinear starts. The list's distances and energies, per magnetic atom, are from rougher runs with fewer k-points, on the structure relaxed from parallel spins. With the full k-points, and relaxed only where that promised a gain, this state lies 6.9 meV per magnetic atom below parallel spins. The list leaves out further states, from −4.3 up. The atoms that count as magnetic here are half of the Sc."]}}